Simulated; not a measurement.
{"formula": "KSbSe2", "space_group": "P-1", "property": "relaxed structure and ground state", "method": {"name": "LAK", "program": "VASP 6.6.1", "in_general": "The crystal is relaxed with density functional theory in VASP, a plane-wave PAW code, using LAK, a meta-GGA functional, with spin. DFT starts from a learned potential's guess (PET-MAD or PET-OMat) where that lies near the starting structure, and from the starting structure too where the guess goes far. A few collinear magnetic orders are tried wherever a moment survives, and the relaxation keeps the starting symmetry unless such an order lowers it. All this is at 0 K, for perfectly ordered crystals, without zero-point energy, spin–orbit coupling, a Hubbard U or long-range dispersion forces. VASP gives the energies, forces and stresses, and our own optimiser moves the atoms and the cell, with the stress corrected for the finite cutoff."}, "structure": {"cell": {"a": 6.584, "b": 6.556, "c": 12.529, "alpha": 90.42, "beta": 95.7, "gamma": 90.29}, "sites": [["K", "2i", -0.0116, 0.2621, 0.122], ["K", "2i", 0.4871, 0.7398, 0.6196], ["Sb", "2i", 0.037, 0.205, 0.6236], ["Sb", "2i", 0.5351, 0.7933, 0.1202], ["Se", "2i", 0.0136, 0.1898, 0.385], ["Se", "2i", 0.0676, 0.2331, 0.8593], ["Se", "2i", 0.5134, 0.8122, 0.8834], ["Se", "2i", 0.4344, 0.2349, 0.6434]], "relaxed_in": "LAK", "starting_structure": "a measured one from the Crystallography Open Database", "before_relaxation": {"space_group": "P-1", "cell": {"a": 6.445, "b": 6.45, "c": 12.481, "alpha": 99.25, "beta": 99.44, "gamma": 103.16}, "sites": [["K", "2i", 0.0637, 0.3241, 0.1536], ["K", "2i", 0.4159, 0.7264, 0.5868], ["Sb", "2i", 0.0792, 0.1955, 0.6512], ["Sb", "2i", 0.4912, 0.7759, 0.086], ["Se", "2i", 0.0631, 0.2142, 0.4057], ["Se", "2i", 0.1036, 0.2157, 0.8792], ["Se", "2i", 0.4758, 0.8173, 0.8646], ["Se", "2i", 0.4909, 0.2526, 0.6762]]}}, "values": {"volume_Å3_per_atom": 33.63, "density_g_per_cm3": 3.94, "formation_energy_eV_per_atom": -0.804, "band_gap_eV": 1.46, "least_direct_gap_eV": 1.5, "magnetic_order": "none"}, "measured": ["The calculation began from the structure of COD 7221206 (Zeitschrift für Naturforschung B 32, 1346, 1977)."], "notes_on_the_results": {"notes": ["Relaxed KSbSe₂: space group P-1, 16 atoms in the primitive cell, 33.63 Å³ per atom, 3.94 g/cm³", "Neighbours: K1 and K2 have 6 Se at 3.28 to 3.39 Å [KSe₆ octahedron, angles 74 to 105°]. Sb1 and Sb2 have 4 Se (2 at 2.61 and 2 at 2.95 to 2.98 Å, the nearest two 101° apart) [SbSe₄, with angles of 86 to 178°]. Se1, Se2, Se3 and Se4 have 2 Sb (1 at 2.61 and 1 at 2.95 to 2.98 Å) (93 to 94° apart) and 3 K at 3.28 to 3.39 Å.", "DFT ends in this structure from a learned potential's guess, which lay near the starting structure.", "Formation energy: −0.804 eV per atom, from bcc K (space group Im-3m), rhombohedral Sb (space group R-3m) and trigonal Se (space group P3_121).", "Magnetism: no moments survive from a start with parallel spins.", "Band gap (LAK): 1.46 eV, indirect, from the zone-boundary point k = (0, 0.5, 0) to the zone-boundary point k = (−0.5, 0.5, 0.5). The least direct gap is 1.50 eV, at the zone-boundary point k = (−0.5, 0.5, 0.5). Here k is in the reciprocal axes of the conventional cell."]}, "run_times": {"this_calculation": ["VASP, LAK single point (16 atoms, 12 k-points, spin-polarised, light settings): 9.1 min on 4 vCPUs (AMD EPYC).", "The learned potential PET-OMat, finite-difference Hessian to precondition DFT's relaxation, 3 runs (16 atoms): 8 to 14 s each on 4 vCPUs, summing to 34 s.", "VASP, LAK relaxation, 3 runs (16 atoms): from 15 min (12 k-points, 10 steps) to 55 min (12 k-points, 15 steps) on 16 vCPUs (AMD EPYC), summing to 89 min.", "VASP, LAK single point with band energies (16 atoms, 18 k-points, bands at 137 k-points): 24 min on 16 vCPUs (AMD EPYC).", "Together these used 31 vCPU-hours."]}}